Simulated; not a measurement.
{"formula": "SrTeO4", "space_group": "I4_1/a", "property": "refractive index and optical absorption", "method": {"name": "r²SCAN by independent particles, moved to HSE06's gap, without excitons, local fields, phonons or spin–orbit coupling", "program": "dft", "known_error": "In our tests on 54 crystals with direct gaps over 1.2 eV, it missed the refractive index measured below the gap by 3% on average, while Abbe numbers were about a quarter too high, and absorption near the edge was often only half the measured."}, "notes": ["If p, d or f levels of Te form a band edge, spin–orbit coupling mixes them, which can shrink the spread between polarisations.", "The remaining notes are on the crystal's structure and ground state.", "The gap in r²SCAN is typically 20 to 30% too narrow, by our tests."], "structure": {"origin_choice": 2, "cell": {"a": 5.467, "c": 11.939}, "sites": [["Sr", "4a", 0, 0.25, 0.125], ["Te", "4b", 0, 0.25, 0.625], ["O", "16f", 0.1509, 0.0128, 0.7075]], "relaxed_in": "r²SCAN", "starting_structure": "a calculated one from the Open Quantum Materials Database"}, "values": {"refractive_index_at_long_wavelengths": 1.83, "electronic_permittivity": 3.33, "refractive_index_at_589_nm": 1.86, "refractive_index_at_589_nm_by_polarisation": {"across c": 1.87, "along c": 1.84}, "birefringence_at_long_wavelengths": 0.024, "birefringence_at_589_nm": 0.024, "abbe_number": 34, "onset_of_direct_absorption_at_1_per_μm_eV": 4.36, "onset_above_band_gap_eV": 0.02, "onset_of_direct_absorption_at_10_per_μm_eV": 4.93, "direct_absorption_at_589_nm_per_μm": 0, "efficiency_of_an_ideal_solar_cell_0.5_μm_thick_by_direct_absorption_percent": 0.0}, "ground_state": {"method": "r²SCAN", "program": "dft", "energy_above_hull_meV_per_atom": 48, "magnetic_order": "none"}, "notes_on_the_results": {"notes": ["Every transition is moved up by 1.20 eV, which makes the least direct gap 4.34 eV, as in HSE06. That is also its band gap.", "The transition across r²SCAN's least direct gap, at Γ, is allowed: its Kane energy 2|p|²/m is 1.74 eV, as a mean over polarisations (2.6 across c and 0.00 along c). That is summed over the 2 transitions within about 0.03 eV of the lowest. Another strong transition lies only 0.12 eV higher, and isn't counted.", "Some polarisation reaches 1 per μm at 4.35 eV, and at 4.46 eV all of them do, a spread of 0.11 eV. By axis, it is first reached at 4.35 eV across c and 4.46 eV along c.", "Up to 11 eV, the mean ε₂, smoothed by 0.1 eV, has peaks of 2.9 at 5.8 eV, 1.5 at 7.4 eV and 6.3 at 9.9 eV.", "The onsets share the error of HSE06's gap. In our tests on crystals other than halides to which it gave 4 to 6 eV, HSE06 missed 14 measured band gaps by 0.4 eV on average, nearly always too narrow, and 28 edges of absorption by as much, either way.", "The remaining notes are on the crystal's structure and ground state.", "The crystal lies 48 meV per atom above another structure of this formula, a measured one (COD 2020520) in space group Pbcn."]}, "run_times": {"this_property": ["HSE06 single point with band energies (12 atoms, 32 k-points, bands at 2 k-points): 11 s on 16 vCPUs (AMD EPYC).", "r²SCAN single point with independent-particle optics (12 atoms, 5×5×5 k-mesh, 98 bands, k·p interpolation between the k-points): 44 s on 4 vCPUs (AMD EPYC).", "r²SCAN single point with independent-particle optics (12 atoms, 5×5×5 k-mesh, 1 k-point for the optics, 30 empty bands): 13 s on 4 vCPUs (AMD EPYC).", "Together these used 6.7 vCPU-minutes."]}}